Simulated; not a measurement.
{"formula": "Rb6AlSb3", "space_group": "P2_1/m", "property": "electric field gradients and quadrupole couplings", "method": {"name": "r²SCAN+rVV10", "program": "dft", "known_error": "In our tests on 74 crystals, 83 quadrupole couplings of various elements lay typically 10% from the measured ones, and within 25% four times in five, though small ones can be far off."}, "notes": ["The gradients are for atoms at rest. Vzz is the tensor's principal value of largest size. A coupling is the size of eQVzz/h, for the isotope's tabulated quadrupole moment Q (Stone, IAEA, INDC(NDS)-0833, 2021). A site's number counts its element's sites in the structure's order.", "Spin–orbit coupling is left out, which can move the gradients at and beside Sb. In our tests it moved some heavy elements' by next to nothing, and Bi's in Bi₂Se₃ by over half.", "The remaining notes are on the crystal's structure and ground state.", "Without spin–orbit coupling, a narrow gap in r²SCAN+rVV10 of a compound of Sb, Te, Hg or Tl can be too wide as well as too narrow."], "caution": "Some of these results are doubtful; see the notes after them.", "values": {"sites": {"Rb1": {"Vzz_1e21_V_per_m2": 1.99, "asymmetry": 0.61, "isotope": "87Rb", "quadrupole_coupling_size_MHz": 6.42, "highest_NQR_line_MHz": 3.41}, "Rb2": {"Vzz_1e21_V_per_m2": -0.78, "asymmetry": 0.57, "isotope": "87Rb", "quadrupole_coupling_size_MHz": 2.51, "highest_NQR_line_MHz": 1.32}, "Rb3": {"Vzz_1e21_V_per_m2": 1.55, "asymmetry": 0.12, "isotope": "87Rb", "quadrupole_coupling_size_MHz": 5.01, "highest_NQR_line_MHz": 2.51}, "Rb4": {"Vzz_1e21_V_per_m2": 5.11, "asymmetry": 0.71, "isotope": "87Rb", "quadrupole_coupling_size_MHz": 16.5, "highest_NQR_line_MHz": 8.9}, "Rb5": {"Vzz_1e21_V_per_m2": -2.67, "asymmetry": 0.13, "isotope": "87Rb", "quadrupole_coupling_size_MHz": 8.6, "highest_NQR_line_MHz": 4.31}, "Rb6": {"Vzz_1e21_V_per_m2": 5.38, "asymmetry": 0.23, "isotope": "87Rb", "quadrupole_coupling_size_MHz": 17.4, "highest_NQR_line_MHz": 8.76}, "Al": {"Vzz_1e21_V_per_m2": 4.41, "asymmetry": 0.19, "isotope": "27Al", "quadrupole_coupling_size_MHz": 15.6, "highest_NQR_line_MHz": 4.66}, "Sb1": {"Vzz_1e21_V_per_m2": -14.8, "asymmetry": 0.5, "Vzz_axis": "along c", "isotope": "121Sb", "quadrupole_coupling_size_MHz": 195, "highest_NQR_line_MHz": 55.9}, "Sb2": {"Vzz_1e21_V_per_m2": 10.7, "asymmetry": 0.98, "isotope": "121Sb", "quadrupole_coupling_size_MHz": 140, "highest_NQR_line_MHz": 37.3}, "Sb3": {"Vzz_1e21_V_per_m2": -15.7, "asymmetry": 0.76, "Vzz_axis": "at 88° to its shortest bond (to Al)", "isotope": "121Sb", "quadrupole_coupling_size_MHz": 207, "highest_NQR_line_MHz": 56.9}}}, "structure": {"cell": {"a": 10.561, "b": 6.207, "c": 12.325, "beta": 100.74}, "sites": [["Rb", "2e", 0.0408, 0.25, 0.0765], ["Rb", "2e", 0.0518, 0.25, 0.4517], ["Rb", "2e", 0.3669, 0.25, 0.9799], ["Rb", "2e", 0.3802, 0.25, 0.328], ["Rb", "2e", 0.4049, 0.25, 0.6334], ["Rb", "2e", 0.7467, 0.25, 0.216], ["Al", "2e", 0.8232, 0.25, 0.7196], ["Sb", "2e", 0.0737, 0.25, 0.7711], ["Sb", "2e", 0.6796, 0.25, 0.8765], ["Sb", "2e", 0.7114, 0.25, 0.5117]], "relaxed_in": "r²SCAN+rVV10", "starting_structure": "a measured one from the Crystallography Open Database"}, "ground_state": {"method": "r²SCAN+rVV10", "program": "dft", "energy_above_hull_meV_per_atom": 0, "magnetic_order": "none"}, "notes_on_the_results": {"notes": ["By Löwdin's projections, Sb1's p orbital along the axis of Vzz holds 1.66 electrons, and the two across it 1.40 each on average; Sb2's p orbital along the axis of Vzz holds 1.30 electrons, and the two across it 1.59 each on average; Sb3's p orbital along the axis of Vzz holds 1.68 electrons, and the two across it 1.42 each on average. These counts move charge from anions to cations, so they compare only between sites with like neighbours, and to about 0.03 electron. In our tests such counts followed large changes of a gradient, but not always those of about 10%.", "Where the asymmetry is near 1, Vzz's sign and axis say little."]}, "run_times": {"this_property": ["r²SCAN+rVV10 single point with electric field gradients (20 atoms, 48 k-points): 21 s on 16 vCPUs (AMD EPYC).", "r²SCAN+rVV10 single point (20 atoms, 48 k-points): 29 s on 16 vCPUs (AMD EPYC).", "Together these used 13 vCPU-minutes."]}}